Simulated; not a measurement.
{"formula": "Nd4Ni3O8", "space_group": "I4/mmm", "property": "surface energy and band edges", "of": {"face": "(1 0 1)", "termination": "half a plane of O, with Nd at 0.26 Å, O at 0.49 Å, Nd at 0.79 Å, O at 0.98 Å and NiO at 1.49 Å beneath it as cut"}, "method": {"name": "r²SCAN+U (U = 2.4 eV on Ni) on a slab", "program": "our DFT code", "known_error": "Magnets with a gap are untested, and on ten faces of other crystals ionisation energies were on average 0.8 eV too low in r²SCAN and 0.4 eV off in HSE06, and up to 1.7 and 1.1 too low. No slab in those tests had a U."}, "notes": ["The slab was started in the crystal's magnetic order, and no other was tried at the face.", "The moments are sizes, for each element's outermost atoms, however deep those lie. Each is within a sphere whose radius is about 0.4 of its atom's shortest bond, so a change in that bond at the face changes the value by that alone.", "The cut leaves half of one plane on each side, and a face that ends in a whole plane can have very different values.", "In the slab's middle, the orbitals that have a U started from the crystal's own filling. Near its faces they went on from a thinner slab's, which had started from that too. The free atoms were slightly shaken. The outer ions' other fillings weren't searched, and one may lie lower.", "The band edges leave out the 4f levels of Nd, which may really lie in the gap and set the ionisation energy or the affinity.", "The slab is bare and stoichiometric. A learned potential (PET-OMat) chose its cut and starting positions, from which r²SCAN+U relaxed it, with its middle held. A reconstruction may have been missed.", "The remaining notes are on the crystal's structure and ground state.", "Nd is calculated as trivalent, with its 4f electrons held in the core, so their moment and levels are left out. Its PAW file is pslibrary's, regenerated with an added f projector that was set by agreement with VASP.", "In our tests on oxides, the gap in r²SCAN with a U missed measured ones by 0.5 eV on average, and was about as often too wide as too narrow.", "r²SCAN+U can choose the wrong magnetic order, or give one to a crystal that really has none."], "caution": "Some of these results are doubtful; see the notes after them.", "values": {"surface_energy_J_per_m2": 1.35, "ionisation_energy_eV": 3.58, "electron_affinity_eV": 2.58, "gap_at_face_eV": 1.0, "tensile_surface_stress_averaged_over_directions_N_per_m": 1.6, "outer_atoms_move_out_from_slab_middle_A": {"O": -0.04}, "moment_within_spheres_of_topmost_atoms_μB": {"Ni": 1.31}, "their_moment_within_spheres_in_the_crystal_μB": {"Ni": 1.24}}, "structure": {"cell": {"a": 3.981, "c": 25.025}, "sites": [["Nd", "4e", 0, 0, 0.2987], ["Nd", "4e", 0, 0, 0.4337], ["Ni", "2a", 0, 0, 0], ["Ni", "4e", 0, 0, 0.1192], ["O", "4c", 0, 0.5, 0], ["O", "4d", 0, 0.5, 0.25], ["O", "8g", 0, 0.5, 0.1255]], "relaxed_in": "r²SCAN+U (U = 2.4 eV on Ni)", "starting_structure": "a measured one from the Crystallography Open Database", "slab": {"atoms": 150, "thickness_A": 19.7, "surface_cell": {"a": 7.96, "b": 12.83, "gamma": 98.9}}}, "ground_state": {"method": "r²SCAN+U", "program": "our DFT code", "energy_above_hull_meV_per_atom": 134, "magnetic_order_without_4f_moments": "antiferromagnetic"}, "notes_on_the_results": {"notes": ["Relaxing moves O atoms by up to 1.0 Å, so the values are of a face that has rearranged, and may no longer end as it was cut.", "A calculation of the band edges in HSE06 failed.", "The cut breaks 19.8 Nd–O (2.33 to 2.75 Å) and 5.9 Ni–O (1.99 to 2.00 Å) bonds per nm², besides 7.9 Nd–Ni (3.11 Å) contacts, for the two new faces together.", "Another cut of this face gives 1.26 J/m², as the mean of its two sides.", "Another cut of this face gives 1.29 J/m², as the mean of its two sides.", "The remaining notes are on the crystal's structure and ground state.", "The lowest calculated mixture of competing phases rests on the fitted energy of Ni, with which that metal's compounds are usually off by 0.1 eV for each of its atoms, and seldom by over 0.3. Alloys and other metal-rich compounds of Ni are left out in r²SCAN+U, and one of them might lower the mixture."]}, "run_times": {"this_property": ["The learned potential PET-OMat, first guess at the structure, which DFT may not use (30 atoms): 10 s on 4 vCPUs (Intel Xeon).", "The learned potential PET-OMat, screening and relaxations of candidate slabs, 6 runs: from 9 s (at most 96 atoms) to 3.7 min (at most 200 atoms, 5 faces) on 16 vCPUs, summing to 13 min.", "Our DFT code, r²SCAN+U single point, 30 runs (spin-polarised): from 25 s (30 atoms, 75 k-points) to 35 min (180 atoms, 8 k-points, cell with vacuum) on 16 vCPUs, summing to 3.8 h.", "Our DFT code, r²SCAN+U single point, 3 runs (spin-polarised, cell with vacuum): from 33 min (150 atoms, 35 k-points) to 3.0 h (180 atoms, 28 k-points) on 32 vCPUs (AMD EPYC), summing to 4.1 h.", "Our DFT code, r²SCAN+U relaxation in a fixed cell, 13 runs (spin-polarised): from 90 s (30 atoms, 75 k-points, 7 steps) to 31 min (120 atoms, 6 k-points, cell with vacuum, 10 steps) on 16 vCPUs, summing to 2.1 h.", "Our DFT code, r²SCAN+U relaxation in a fixed cell, 2 runs (180 atoms, 6 k-points, spin-polarised, cell with vacuum): 8.9 min (7 steps) and 16 min (10 steps) on 32 vCPUs (AMD EPYC).", "Our DFT code, r²SCAN+U single point with band energies, 7 runs (spin-polarised): from 17 s (30 atoms, 60 k-points, bands at 1 k-point) to 29 min (180 atoms, 8 k-points, bands at 17 k-points, cell with vacuum) on 16 vCPUs (AMD EPYC), summing to 2.0 h.", "Our DFT code, r²SCAN+U single point with band energies (30 atoms, 20 k-points, bands at 1 k-point, spin-polarised): 35 s on 4 vCPUs (AMD EPYC).", "Our DFT code, HSE06 single point with band energies (30 atoms, 20 k-points, bands at 2 k-points, spin-polarised): 13 min on 16 vCPUs (AMD EPYC).", "Our DFT code, HSE06 single point, with its SCF unconverged, 10 runs (spin-polarised, cell with vacuum): from 28 min to 2.8 h (both of those: 90 atoms, 6 k-points) on 32 vCPUs, summing to 9.7 h.", "Our DFT code, HSE06 single point (30 atoms, 9 k-points, spin-polarised, cell with vacuum): 16 min on 16 vCPUs (AMD EPYC).", "Together these used 592 vCPU-hours.", "These runs were for 8 cuts of its faces together."]}}